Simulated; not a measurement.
{"formula": "CaFeOSe", "space_group": "Pnma", "property": "dielectric response", "method": {"name": "r²SCAN finite displacements for the vibrations and the Born charges, by forces and Berry phases, and HSE06 perturbation theory for the electronic permittivity, at 0 K, in its magnetic order", "program": "dft", "known_error": "In our tests of this method on magnetic insulators in which HSE06 gave a value, most of them with a U, the electronic permittivity was typically 5% from the measured one (12 crystals, whose mean errors reached 10%), and the static one typically 7% (15, many measured at room temperature, whose mean errors reached 21%)."}, "notes": ["Perturbation theory here doesn't take r²SCAN with spin, so the electronic permittivity is HSE06's, on the same structure.", "The indices and the reflectance, at normal incidence, hold well below the gap and above the vibrations, and the polarisability is by Clausius and Mossotti's relation. A single permittivity is a mean over directions, and the single index and the reflectance follow from the mean electronic permittivity. The principal indices are listed lowest first, and the birefringence is their spread.", "Tensors have x along a and y in the plane of a and b, and a Born tensor is that of the atom at its site's listed position, with a row for each direction of the field.", "The listed frequencies are harmonic, at Γ and transverse, with each degenerate set given once. Stability away from Γ wasn't calculated.", "The remaining notes are on the crystal's structure and ground state.", "r²SCAN can choose the wrong magnetic order, or give one to a crystal that really has none.", "r²SCAN puts the magnetic metals Cr, Fe and Co too low in energy beside many of their compounds, so this crystal's energy above the hull may be too high."], "caution": "Some of these results are doubtful; see the notes after them.", "structure": {"cell": {"a": 5.897, "b": 3.91, "c": 13.034}, "sites": [["Ca", "4c", 0.2467, 0.25, 0.0818], ["Fe", "4c", 0.1137, 0.25, 0.7928], ["O", "4c", 0.2995, 0.25, 0.6751], ["Se", "4c", 0.2432, 0.25, 0.4029]], "relaxed_in": "r²SCAN", "starting_structure": "a calculated one from the Materials Project"}, "values": {"static_permittivity": 10.1, "electronic_permittivity": 4.91, "ionic_permittivity": 5.2, "refractive_index": 2.22, "principal_refractive_indices": [2.161, 2.186, 2.297], "birefringence": 0.136, "reflectance_below_the_gap": 0.143, "electronic_polarisability_Å3_per_formula_unit": 10.1, "static_permittivity_tensor": [[9.42, 0, 0], [0, 10.2, 0], [0, 0, 10.7]], "electronic_permittivity_tensor": [[4.78, 0, 0], [0, 5.27, 0], [0, 0, 4.67]], "born_charges_e": [{"site": "Ca", "mean": 2.56, "tensor": [[2.48, 0, -0.23], [0, 2.6, 0], [-0.12, 0, 2.6]]}, {"site": "Fe", "mean": 1.7, "tensor": [[2.33, 0, -0.65], [0, 1.15, 0], [-0.34, 0, 1.62]]}, {"site": "O", "mean": -2.27, "tensor": [[-2.81, 0, 0.37], [0, -1.66, 0], [0.4, 0, -2.34]]}, {"site": "Se", "mean": -1.99, "tensor": [[-1.99, 0, -0.04], [0, -2.1, 0], [0.14, 0, -1.88]]}], "infrared_active_frequencies_cm-1": [55, 95, 134, 152, 155, 159, 161, 187, 203, 207, 240, 244, 342, 455, 494, 562, 569], "permittivity_that_each_adds": [0.16, 0.03, 0.02, 0.55, 0.95, 0.01, 0.41, 0.13, 0.11, 1.02, 0.01, 0.52, 0.55, 0.15, 0.19, 0.32, 0.09], "other_optical_frequencies_cm-1": [51, 72, 74, 76, 88, 92, 109, 117, 131, 132, 138, 160, 167, 175, 183, 185, 194, 201, 213, 216, 259, 327, 328, 345, 433, 502, 560, 587], "highest_polar_longitudinal_frequency_cm-1": 628}, "ground_state": {"method": "r²SCAN", "program": "dft", "energy_above_hull_meV_per_atom": 45, "magnetic_order": "antiferromagnetic"}, "notes_on_the_results": {"notes": ["Of the 5.20 that the ions add to the mean permittivity, 1.02 comes from the vibration at 207 cm⁻¹ (kinetic energy 69% Ca and 26% Se), 0.95 from that at 155 cm⁻¹ (56% Ca and 36% Se) and 0.55 from that at 342 cm⁻¹ (84% O and 15% Ca). The lowest vibration that adds 0.1 or more is at 55 cm⁻¹ (60% Se, 25% Ca and 12% Fe), and adds 0.16. The polar vibrations' mean frequency, weighted by what each adds and taken over inverse squares, is 169 cm⁻¹.", "The lowest optical vibration's kinetic energy is 53% Fe and 30% Se, and the highest one's 92% O.", "Where the gap without exact exchange is narrow or closed, as it is here, HSE06's electronic permittivity can be far off.", "The structure's symmetry forbids piezoelectricity.", "For comparison, the crystal was relaxed again and calculated wholly in PBEsol, with a U of 3.5 eV on Fe. Its volume there is 0.8% smaller. Its gap on the k-mesh is then 2.05 eV. That gives a mean electronic permittivity of 5.74 and a static one of 11.4, with the lowest vibration at 47 cm⁻¹. That relaxation, and any run in PBEsol with phonons or Berry phases, count in this record's times, but not in its values.", "The remaining notes are on the crystal's structure and ground state.", "Without a U, the gap in r²SCAN of a compound with moments on an open d shell can be several times too narrow."]}, "run_times": {"this_property": ["r²SCAN finite-difference Γ-point phonons with their ground state (16 atoms, 80 k-points, spin-polarised): 10 min on 16 vCPUs (Intel Xeon).", "r²SCAN single point with Berry-phase polarisation, 17 runs (16 atoms, 210 k-points, spin-polarised): 21 s to 2.3 min each on 16 vCPUs, summing to 20 min.", "HSE06 single point (16 atoms, 24 k-points, spin-polarised): 95 s on 16 vCPUs (Intel Xeon).", "HSE06 DFPT permittivity and Born charges with their ground state (16 atoms, 24 k-points, further k-points of its own for the field's response, spin-polarised): 23 min on 32 vCPUs (Intel Xeon).", "PBEsol+U single point, 5 runs (16 atoms, spin-polarised): from 15 s (24 k-points, light settings) to 62 s (140 k-points) on 4 vCPUs (AMD EPYC), summing to 2.4 min.", "PBEsol+U search for the lowest filling of the orbitals, 2 runs (16 atoms, 8 k-points, spin-polarised, light settings): 11 to 34 s each on 4 vCPUs (AMD EPYC).", "PBEsol+U relaxation (16 atoms, 32 k-points, spin-polarised, 5 steps): 46 s on 4 vCPUs (AMD EPYC).", "PBEsol+U single point with band energies (16 atoms, 140 k-points, bands at 78 k-points, spin-polarised): 32 s on 16 vCPUs (AMD EPYC).", "PBEsol+U single point with band energies (16 atoms, 140 k-points, bands at 4 k-points, spin-polarised): 43 s on 4 vCPUs (AMD EPYC).", "PBEsol+U DFPT Γ-point phonons, permittivity and Born charges with their ground state (16 atoms, 48 k-points, further k-points of its own for the field's response, spin-polarised): 2.4 min on 16 vCPUs (AMD EPYC).", "Together these used 22 vCPU-hours."]}}